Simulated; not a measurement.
{"formula": "C6H16N6O6", "space_group": "P2_1/c", "property": "Bader charges", "method": {"name": "r²SCAN+rVV10, with Bader's analysis of the density", "program": "our DFT code", "known_error": "In our tests on over 100 crystals, our DFT code's and VASP's mean charges of an element differed by 0.01 e in the median, and by about 0.3 e at most, in perchlorates, where our DFT code's match a calculation with all the electrons."}, "notes": ["Sites are numbered by element in the order of the structure's list, and are given only where an element's atoms differ by 0.05 e or more.", "A Bader charge is not an oxidation state: in a salt it's usually smaller, and in an alloy it also counts how the atoms share the space.", "Our own script averages the atoms' charges, and gives any maximum of the density on a bond between two like atoms of a non-metal or metalloid to those atoms.", "The remaining notes are on the crystal's structure and ground state.", "In a crystal of molecules, the gap in r²SCAN+rVV10 was typically 35 to 45% narrower than by G₀W₀ in our tests."], "caution": "The crystal's structure or ground state is in some doubt; see the notes after the results.", "structure": {"cell": {"a": 3.535, "b": 17.622, "c": 9.085, "beta": 98.59}, "sites": [["C", "4e", 0.0574, 0.0575, 0.0122], ["C", "4e", 0.1244, 0.5088, 0.61], ["C", "4e", 0.2709, 0.662, 0.0843], ["H", "4e", 0.05, 0.1901, 0.6139], ["H", "4e", 0.0975, 0.7336, 0.5037], ["H", "4e", 0.1893, 0.5695, 0.9488], ["H", "4e", 0.2766, 0.1503, 0.8608], ["H", "4e", 0.4212, 0.5518, 0.129], ["H", "4e", 0.4262, 0.1536, 0.2036], ["H", "4e", 0.4462, 0.7447, 0.2325], ["H", "4e", 0.5185, 0.1095, 0.7551], ["O", "4e", 0.135, 0.1267, 0.0272], ["O", "4e", 0.2803, 0.5192, 0.7417], ["O", "4e", 0.383, 0.1573, 0.7676], ["N", "4e", 0.1136, 0.7105, 0.9803], ["N", "4e", 0.2678, 0.5876, 0.0546], ["N", "4e", 0.4241, 0.6875, 0.217]], "relaxed_in": "r²SCAN+rVV10", "starting_structure": "a measured one from the Crystallography Open Database"}, "values": {"mean_charges_e": {"C": 1.19, "H": 0.53, "O": -1.27, "N": -1.34}, "charges_of_unlike_sites_e": {"C1": 0.86, "C2": 0.86, "C3": 1.84, "H1": 0.52, "H2": 0.48, "H3": 0.48, "H4": 0.63, "H5": 0.51, "H6": 0.51, "H7": 0.51, "H8": 0.63}, "mean_basin_volumes_Å3": {"C": 6.4, "H": 2.4, "O": 17.1, "N": 16.7}}, "ground_state": {"method": "r²SCAN+rVV10", "program": "our DFT code", "energy_above_hull_meV_per_atom": 105, "magnetic_order": "none"}, "notes_on_the_results": {"notes": ["The remaining notes are on the crystal's structure and ground state.", "Its volume ends 8% smaller and its cell's a ends 7% shorter than in the measured structure from which it began. The calculation leaves out thermal and zero-point expansion."]}, "run_times": {"this_property": ["Our DFT code, r²SCAN+rVV10 single point with Bader charges (68 atoms, 88 k-points): 33 s on 16 vCPUs (AMD EPYC)."]}}